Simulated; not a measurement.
{"formula": "K3Ge2I7", "space_group": "I4/mmm", "property": "Bader charges", "method": {"name": "r²SCAN+rVV10, with Bader's analysis of the density", "program": "our DFT code", "known_error": "In our tests on over 100 crystals, our DFT code's and VASP's mean charges of an element differed by 0.01 e in the median, and by about 0.3 e at most, in perchlorates, where our DFT code's match a calculation with all the electrons."}, "notes": ["Sites are numbered by element in the order of the structure's list, and are given only where an element's atoms differ by 0.05 e or more.", "A Bader charge is not an oxidation state: in a salt it's usually smaller, and in an alloy it also counts how the atoms share the space.", "Our own script averages the atoms' charges, and gives any maximum of the density on a bond between two like atoms of a non-metal or metalloid to those atoms.", "The values leave out spin–orbit coupling.", "The remaining notes are on the crystal's structure and ground state.", "With spin–orbit coupling a gap in r²SCAN+rVV10 is usually too narrow, so it needn't be nearer the real one than the gap without."], "caution": "The crystal's structure or ground state is in some doubt; see the notes after the results.", "structure": {"cell": {"a": 5.811, "c": 29.08}, "sites": [["K", "2a", 0, 0, 0], ["K", "4e", 0, 0, 0.1771], ["Ge", "4e", 0, 0, 0.3954], ["I", "2b", 0, 0, 0.5], ["I", "4e", 0, 0, 0.2962], ["I", "8g", 0, 0.5, 0.0989]], "relaxed_in": "r²SCAN+rVV10", "starting_structure": "a calculated one from the Alexandria database"}, "values": {"mean_charges_e": {"K": 0.87, "Ge": 0.73, "I": -0.58}, "charges_of_unlike_sites_e": {"I1": -0.6, "I2": -0.65, "I3": -0.55}, "mean_basin_volumes_Å3": {"K": 25.8, "Ge": 18.2, "I": 52.3}}, "ground_state": {"method": "r²SCAN+rVV10", "program": "our DFT code", "energy_above_hull_meV_per_atom": 61, "magnetic_order": "none"}, "notes_on_the_results": {"notes": ["The basins leave out 2% of the cell, where the density is under 0.001 electrons per bohr³.", "The remaining notes are on the crystal's structure and ground state.", "At its size, the gap in r²SCAN+rVV10 is typically 20 to 40% too narrow, by our tests, and can be under half the real one."]}, "run_times": {"this_property": ["Our DFT code, r²SCAN+rVV10 single point with Bader charges (12 atoms, 100 k-points): 45 s on 4 vCPUs (Intel Xeon)."]}}